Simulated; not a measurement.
{"material": "amorphous Si₅₂Y₁₉Ti₁₅Al₁₄ oxide", "family": "silicate glasses and oxynitrides", "design": {"base": "Si", "second": "Y", "second_percent": 19, "third": "Ti", "third_percent": 15, "fourth": "Al", "fourth_percent": 14, "nitrogen": 0}, "nominal_atomic_percent": {"Al": 4.94, "O": 64.73, "Si": 18.34, "Ti": 5.29, "Y": 6.7}, "method": "The learned potential PET-MAD-S 1.6 cooled 6 melts of about 101 atoms (starting temperature 3600 to 4000 K) at 80 to 89 K/ps, with its pressure corrected to DFT's, to 45% of their starting temperature, and then to 300 K in a few ps. r²SCAN+rVV10 then relaxed each glass's atoms and volume at 0 K. Springs kept the hot anions from pairing. So fast a quench leaves more disorder than a real glass has, and the composition may really crystallise or unmix. VASP then calculated the cells in r²SCAN+rVV10 at one k-point, without spin. A cell counts as relaxed if no force is over 0.15 eV/Å. A learned potential proposes how the ions follow a strain or a field, and directions in which it slides are pinned. That can leave one cell's modulus a fifth too high. The moduli are Voigt's averages, an upper bound. Neighbours are counted within 1.32 times the cation's usual distance to its three nearest anions, and their means are over the cations. The mean bond length averages each kind of bond's median. The formation energy is from the elements' crystals and molecules, whose runs had their own cutoff and k-meshes, with no correction. The electrons' responses are plain r²SCAN's. The spectrum is of independent electrons on a finer mesh, with the empty bands raised by HSE06's shift. Tauc's line is fitted where α is 30,000 to 200,000 per cm, and no gap is given where it ends well below the cells' lowest transitions. The index is at 633 nm, from ε∞ in a finite field, with that spectrum's dispersion.", "check_against_measurements": {"summary": "Against measurements on dense films and bulk glasses of oxides and oxynitrides, this method's mean error, and its root-mean-square error in a change, were: density 1% low and 5% (45 cases); Young's modulus 18% low and 21% (29 cases); index 1% high and 3% (34 cases); dielectric constant κ 3% low and 37% (76 cases); Tauc gap 13% low and 23% (31 cases, and 1 with no value). Over amorphous materials of all sorts, they were 1% high and 2% for 50 bond lengths, and 1% high and 13% for 53 coordination numbers. No formation energy or thermal conductivity was compared.", "properties": {"density": {"bar": "met", "least_change_taken_as_resolved": "12%"}, "Young's modulus": {"bar": "missed, with an error in a change of 21% (23% among films), against a bar of 11% and 64% for predicting no change", "least_change_taken_as_resolved": "26%"}, "refractive index": {"bar": "missed, with an error in a change of 4.1% among films, against a bar of 3.5% and 19% for predicting no change", "least_change_taken_as_resolved": "7%"}, "dielectric constant κ": {"bar": "missed, with an error in a change of 37% (45% among films), against a bar of 15% and 90% for predicting no change", "least_change_taken_as_resolved": "45%"}, "Tauc gap": {"bar": "missed, with an error in a change of 23%, against a bar of 9% and 39% for predicting no change", "least_change_taken_as_resolved": "26%"}, "mean bond length": {"bar": "missed, with an error in a change of 2.7% among films, against a bar of 2% and 22% for predicting no change", "least_change_taken_as_resolved": "4%"}, "mean coordination number": {"bar": "missed, with an error in a change of 13% (15% among films), against a bar of 10% and 69% for predicting no change", "least_change_taken_as_resolved": "17%"}}}, "density_g_per_cm3": {"mean": 3.201, "standard_error": 0.041, "cells": 6}, "youngs_modulus_gpa": {"mean": 86.853, "standard_error": 1.549, "cells": 6}, "refractive_index": {"mean": 1.722, "standard_error": 0.01, "cells": 4}, "static_dielectric_constant": {"mean": 8.616, "standard_error": 0.115, "cells": 4}, "tauc_gap_ev": {"mean": 4.502, "standard_error": 0.194, "cells": 4}, "mean_coordination": {"mean": 4.681, "standard_error": 0.023, "cells": 6}, "mean_bond_length_angstrom": {"mean": 1.879, "standard_error": 0.005, "cells": 6}, "formation_energy_ev_per_atom": {"mean": -3.198, "standard_error": 0.007, "cells": 6}, "reuss_lower_bound_on_youngs_modulus_gpa": 80.278, "neighbours": {"Al": {"O": {"number": 4.167, "median_distance_angstrom": 1.77}}, "O": {"Al": {"number": 0.32, "median_distance_angstrom": 1.77}, "Si": {"number": 1.138, "median_distance_angstrom": 1.627}, "Ti": {"number": 0.419, "median_distance_angstrom": 1.902}, "Y": {"number": 0.673, "median_distance_angstrom": 2.341}}, "Si": {"O": {"number": 4.009, "median_distance_angstrom": 1.627}}, "Ti": {"O": {"number": 5.125, "median_distance_angstrom": 1.902}}, "Y": {"O": {"number": 6.575, "median_distance_angstrom": 2.341}}}, "spectrum": {"note": "Near and below the gap it includes the defect states that so fast a quench leaves.", "photon_energy_ev": [3.5, 4.0, 4.5, 5.0, 5.5, 6.0, 6.5, 7.0, 7.5], "epsilon_2": [0.0, 0.001, 0.009, 0.1, 0.384, 0.849, 1.118, 1.129, 1.217]}, "notes_on_the_results": {"remarks": ["HSE06's highest filled and lowest empty levels at Γ, which may be a defect's, lie 4.71, 4.42, 3.71, 4.83 eV apart in the cells. It puts the six levels on each side of the gap 1.32 eV further apart, on average, than r²SCAN does.", "Tauc's line is fitted to the cells' mean r²SCAN spectrum of independent electrons, raised by that much, where α is 30,000 to 200,000 cm⁻¹. α first reaches 10,000 cm⁻¹ at 4.95 eV and 100,000 cm⁻¹ at 5.80 eV.", "The cells' own indices are 1.722, 1.729, 1.741, 1.696, and those cells' mean density is 3.212 g/cm³."]}, "run_times": ["melt and quench on the learned potential PET-MAD-S 1.6 (with VASP's single points, to correct its pressure), 6 runs (97 to 102 atoms): 8,826 to 9,874 s each on 4 vCPUs (AMD EPYC).", "r²SCAN+rVV10 relaxation in VASP, 6 runs (97 to 102 atoms): 362 to 1,295 s each on 16 vCPUs (AMD EPYC, Intel Xeon).", "r²SCAN response to a field in VASP, 4 runs (99 to 102 atoms): 1,465 to 2,212 s each on 16 vCPUs (AMD EPYC).", "r²SCAN response to a field in VASP (again, by damped steps, as the Born charges had missed their sum rule), 2 runs (99 to 102 atoms): 2,750 to 3,376 s each on 16 vCPUs (AMD EPYC).", "r²SCAN+rVV10 force constants in VASP, 4 runs (99 to 102 atoms): 496 to 1,151 s each on 16 vCPUs (AMD EPYC, Intel Xeon).", "r²SCAN+rVV10 elastic constants in VASP, 6 runs (97 to 102 atoms): 909 to 2,696 s each on 16 vCPUs (AMD EPYC, Intel Xeon).", "HSE06 levels in VASP, 4 runs (99 to 102 atoms): 145 to 274 s each on 16 vCPUs (AMD EPYC, Intel Xeon).", "r²SCAN optical spectrum in VASP, 4 runs (99 to 102 atoms): 454 to 753 s each on 16 vCPUs (AMD EPYC, Intel Xeon)."]}